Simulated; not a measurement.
{"formula": "BaTm2CuO5", "space_group": "Pnma", "property": "relaxed structure and ground state", "method": {"name": "PBEsol", "program": "our DFT code", "in_general": "The crystal is relaxed with density functional theory in our DFT code, a plane-wave PAW code, using PBEsol, a GGA functional, with spin. DFT starts from a learned potential's guess (PET-MAD or PET-OMat) where that lies near the starting structure, and from the starting structure too where the guess goes far. A few collinear magnetic orders are tried wherever a moment survives, and the relaxation keeps the starting symmetry unless such an order lowers it. All this is at 0 K, for perfectly ordered crystals, without zero-point energy, spin–orbit coupling, a Hubbard U or long-range dispersion forces.", "caveats": ["Tm's empty 4f level may really lie below the conduction band, and narrow the gap.", "Holding 4f in the core can leave false steps in formation energy against La and Lu, which keep it in the valence. We haven't measured them in PBEsol. A frozen 4f shell overstates the lanthanides' contraction. In our r²SCAN tests against measured cells, insulators' volumes were typically 2% too large with Pr or Nd and 1 to 2% too small with Dy to Tm, against 0.5% too large with Y, La or Lu.", "Our PAW files hold the 4f electrons of Tm in the core, as those of a trivalent ion, so its 4f moments and levels are left out unless a method treats that shell by name."]}, "notes": ["Tm is calculated as trivalent, with its 4f electrons held in the core, so their moment and levels are left out. Its PAW file is pslibrary's, regenerated by Quantum ESPRESSO 7.5's atomic code with an added f projector that was set by agreement with VASP.", "Holding 4f in the core can leave false steps in formation energy against La and Lu, which keep it in the valence. We haven't measured them in PBEsol. A frozen 4f shell overstates the lanthanides' contraction. In our r²SCAN tests against measured cells, insulators' volumes were typically 2% too large with Pr or Nd and 1 to 2% too small with Dy to Tm, against 0.5% too large with Y, La or Lu. Tm's empty 4f level may really lie below the conduction band, and narrow the gap."], "structure": {"cell": {"a": 11.939, "b": 5.559, "c": 7.003}, "sites": [["Ba", "4c", 0.0956, 0.25, 0.0698], ["Tm", "4c", 0.2121, 0.25, 0.6157], ["Tm", "4c", 0.4255, 0.25, 0.8984], ["Cu", "4c", 0.3395, 0.25, 0.2848], ["O", "4c", 0.399, 0.25, 0.5847], ["O", "8d", 0.067, 0.5042, 0.6628], ["O", "8d", 0.2273, 0.0022, 0.3584]], "relaxed_in": "PBEsol", "starting_structure": "a calculated one from the Materials Project", "before_relaxation": {"space_group": "Pnma", "cell": {"a": 12.129, "b": 5.649, "c": 7.139}, "sites": [["Ba", "4c", 0.0961, 0.25, 0.0691], ["Tm", "4c", 0.213, 0.25, 0.6134], ["Tm", "4c", 0.4261, 0.25, 0.8972], ["Cu", "4c", 0.3392, 0.25, 0.2818], ["O", "4c", 0.3989, 0.25, 0.5869], ["O", "8d", 0.0682, 0.5034, 0.6592], ["O", "8d", 0.2277, 0.0021, 0.3574]]}}, "values": {"volume_Å3_per_atom": 12.91, "density_g_per_cm3": 8.84, "formation_energy_eV_per_atom": -2.846, "band_gap_eV": 0.75, "least_direct_gap_eV": 0.75, "magnetic_order_without_4f_moments": "antiferromagnetic", "net_spin_moment_without_4f_moments_μB_per_formula_unit": 0.0, "largest_atomic_spin_moment_without_4f_moments_μB": 0.53}, "notes_on_the_results": {"notes": ["Relaxed BaTm₂CuO₅: space group Pnma, 36 atoms in the primitive cell, 12.91 Å³ per atom, 8.84 g/cm³", "Neighbours: Ba has 11 O at 2.59 to 3.20 Å. Tm1 has 7 O at 2.24 to 2.32 Å. Tm2 has 7 O at 2.22 to 2.32 Å and 1 Cu at 2.89 Å. Cu has 5 O (2 at 1.96, 2 at 1.99 and 1 at 2.22 Å) and 2 Tm at 2.77 and 2.89 Å [CuO₅ square pyramid]. O1 has 1 Cu at 2.22 Å, 2 Tm at 2.22 and 2.24 Å and 3 Ba (1 at 2.59 and 2 at 2.78 Å). O2 and O3 have 1 Cu at 1.96 to 1.99 Å, 3 Tm at 2.24 to 2.32 Å and 2 Ba at 2.91 to 3.20 Å. The shortest Ba–Cu distance is 3.22 Å, Tm–Tm 3.23 Å, Ba–Tm 3.47 Å and Ba–Ba 3.73 Å.", "Formation energy: −2.846 eV per atom, from bcc Ba (space group Im-3m), hcp Tm (space group P6_3/mmc), fcc Cu (space group Fm-3m) and O₂ molecules.", "Magnetism: antiferromagnetic, with no net moment. Spins are opposed in half of the Cu–Cu pairs at 4.96 Å and in all at 5.56 Å. The spins form alternating (011) layers, 4.4 Å apart. The moments within atomic spheres, whose radii are about 0.4 of each atom's shortest bond and so grow with it, are Cu ±0.53, O2 ±0.08, O3 ±0.09 μB. Tm's 4f moment is left out, since its 4f electrons are held in the core.", "This is the lowest state found from 14 collinear starts. On the structure relaxed from parallel spins, rougher runs with fewer k-points give the states these energies in meV per Cu, by the share of Cu–Cu pairs that are opposed: this order (half at 4.96 Å, half at 5.61 Å, none at 5.99 Å and all at 7.00 Å), −25; half at 4.96 Å, half at 5.61 Å, none at 5.99 Å and none at 7.00 Å, −25; none at 4.96 Å, all at 5.61 Å, all at 5.99 Å and none at 7.00 Å, −19.7; half at 4.96 Å, half at 5.61 Å, half at 5.99 Å and all at 7.00 Å, −18.4; all at 4.96 Å, none at 5.61 Å, all at 5.99 Å and none at 7.00 Å, −16.4; parallel, 0. With the full k-points, and relaxed only where that promised a gain, this state lies 25 meV per Cu below parallel spins. Relaxing this order promised next to no gain, so its structure is the one to which the parallel start relaxed. The list leaves out further states, from −17.9 up. In the list, the state at 0 is a metal.", "Band gap (PBEsol): 0.75 eV, direct. That is in the zone of the magnetic cell, which is twice as large as the crystal's primitive cell and folds its bands."]}, "run_times": {"this_calculation": ["The learned potential PET-OMat, first guess at the structure, which DFT may not use (36 atoms): 10 s on 4 vCPUs (AMD EPYC).", "Our DFT code, PBEsol single point, 2 runs (36 atoms): 18 s (48 k-points, light settings) and 73 s (24 k-points, spin-polarised) on 4 vCPUs (AMD EPYC).", "Our DFT code, PBEsol single point, 19 runs (spin-polarised): from 17 s (36 atoms, 48 k-points, light settings) to 2.8 min (72 atoms, 32 k-points, light settings) on 16 vCPUs, summing to 15 min.", "Our DFT code, PBEsol relaxation (36 atoms, 80 k-points, spin-polarised, 9 steps): 5.5 min on 16 vCPUs (Intel Xeon).", "Our DFT code, PBEsol single point with band energies, 3 runs (72 atoms, 48 k-points, spin-polarised): from 2.8 min (bands at 10 k-points) to 4.3 min (bands at 48 k-points) on 16 vCPUs (AMD EPYC), summing to 10 min.", "Together these used 8.3 vCPU-hours."]}}